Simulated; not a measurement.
{"case": "Co in place of Ni at the interface of NiSi₂(001) on Si(001)", "method": "The results below are calculated by density functional theory, and not measured. Each follows the name of its functional. The learned potential PET-MAD relaxed 128 starting structures. From its lowest, r²SCAN in our DFT code (PAW, 500 eV, Gaussian smearing of 0.1 eV) relaxed 7 to 0.02 eV/Å on a shifted 3×3 k-mesh, and gave the listed sites' values on 6×6. The slab has a dipole correction. Its two ends are held, at the distance that PET-MAD's relaxation or else the clean cell gave, unless r²SCAN's stress across it was over 0.3 GPa and so reset that. HSE06, also in our DFT code, ran on the whole cell at r²SCAN's structures. Its value is its difference from r²SCAN on 4×4, added to r²SCAN's. Taking that on 3×3 instead moves the energies and shifts that are given by up to 0.01 eV. For 3 of HSE06's sites our DFT code warned that a state with a gap or unpaired electrons might lie lower, which wasn't pursued. Band edges are the bulk crystal's in the same functional, placed in the cell by the potential at its atoms. For the lower density, only each region's lowest site, and any undistorted rival of a distorted one, were relaxed again by r²SCAN in a wider cell, with spin where they had it and values on 3×3. The meshes leave a change of under about 0.03 eV between the densities unresolved. A site has spin only where a moment is given. Nothing has spin–orbit coupling.", "check_against_measurements": "This method failed its check against measurements: r²SCAN missed 14 segregation and partition energies at silicides and germanides by 0.46 eV (root mean square), against 0.28 eV for guessing zero, though nearly all of those rest on one study each and about half weren't at equilibrium. Its shifts at the lowest site missed 22 measured changes in the effective barrier, mostly at unknown densities of dopant, by 0.26 eV, against 0.29 eV for guessing no change, and had the right sign for only 11 of the 15 that were 0.1 eV or more. No measurement tested the segregation energy from the semiconductor's interior, which site is lowest, the barriers themselves, or any value in HSE06 or at the lower density.", "numerical_checks": "In 24 cases at contacts, r²SCAN single points in VASP came within 0.08 eV of our DFT code's for one segregation energy each and any shift, and a finer k-mesh moved those by up to 0.04 eV. A longer search found no lower site for that energy but for a form of Se in Si that only a dense sheet can take. A slab thinner by a fifth moved four dopants' energies at one contact by up to 0.07 eV from the semiconductor's interior and 0.13 eV from the metal's.", "limits": "This is one ordered interface at 0 K, with one dopant atom in each cell. It has no steps, dislocations, vacancies, clusters or second phases, which can dominate a real sample, and nothing tests whether so much of the dopant would dissolve.", "interface": "Calculated figures here are r²SCAN's, unless another method is named. NiSi₂ (fluorite type, space group Fm-3m, with a = 5.39 Å before straining) is laid with its (001) face on Si(001), and its [1 0 0] direction along the semiconductor's [1 0 0]. The semiconductor has r²SCAN's own lattice, and the contact is strained to fit it, by +1.1% both along that direction and across it. The Si ends in a plane of 4 Si, with 2 bonds between those atoms. The next plane has 4 Ni, and the one over it 8 Si. The bonds from the semiconductor to the contact, up to 1.2 times the sum of the covalent radii, are 12 Si–Ni of 2.35 to 2.36 Å and 4 Si–Si of 2.52 Å. Each Ni atom at the interface has seven Si neighbours. The slab has 30 Å of the semiconductor under 16 Å of the contact. The contact's far face is held on the strained crystal's sites, and is bare. Hydrogen closes every bond of the semiconductor's far face. The learned potential PET-MAD searched over where each crystal ends and how the two lie, with single atoms of Ni and Si added or removed, and r²SCAN relaxed 7 of its lowest structures. The lowest of those was taken. Short anneals with that potential then found no lower arrangement of the same atoms. The search may have missed a lower structure, and kept only abrupt ones, so any mixing or further reaction of the two crystals is left out. The structure wasn't compared with a measured one.", "definitions": "The segregation energy is that of the cell with Co on the lowest site found at the interface, less that with it on the lowest found in one side's interior, both in place of Ni. It is negative where the dopant prefers the interface, which reaches from about 3.8 Å under the boundary to 3.8 Å over it. The boundary is the height at which Si, below, meets NiSi₂. The energies in sites count from that lowest site at the interface. Every cell is neutral and has one dopant, so in an interior too the dopants form a sheet. Its carriers can pass to the other side, 1 to 2 nm away, so that reference isn't a bulk crystal's at a set Fermi level. The shift is the doped cell's barrier for electrons less the clean cell's, from the electrostatic potential at the deep atoms of each side, so that it includes any band bending in the first 1 to 2 nm. The barrier for holes changes by as much the other way. A barrier lies between the Fermi level and a band edge of bulk Si, and is negative where the Fermi level is in that band. Co was also tried in place of Si or as an interstitial, with DFT only where the potential put that near the lowest. Sites that replace different atoms are compared at the chemical potentials that the crystals Si and NiSi₂ set.", "dopant_density_in_1e14_per_cm2": 1.69, "segregation_energy_eV": {"from the interior of NiSi₂": {"r2SCAN": 0.17, "HSE06": 0.17}}, "electron_barrier_shift_eV": {"r2SCAN": 0.02, "HSE06": 0.0}, "lowest_site_at_the_interface": {"relaxed_in": "r2SCAN", "place": "the third atomic layer of NiSi₂", "sort": "in place of Ni", "height_over_the_boundary_A": 3.2, "neighbours": "8 Si at 2.28 to 2.36 Å", "replaces_atom": 111}, "barriers_eV": {"r2SCAN": {"clean": {"for electrons": 0.22, "for holes": 0.56}, "doped": {"for electrons": 0.24, "for holes": 0.54}}, "HSE06": {"clean": {"for electrons": 0.33, "for holes": 0.82}, "doped": {"for electrons": 0.33, "for holes": 0.82}}}, "at_a_lower_density_in_r2SCAN": {"dopant_density_in_1e14_per_cm2": 0.84, "segregation_energy_eV": {"from the interior of NiSi₂": 0.17}, "electron_barrier_shift_eV": 0.0, "neighbours_at_the_interface": "8 Si at 2.28 to 2.36 Å"}, "over_all_sorts_of_site_in_r2SCAN": {"lowest_sort": {"at the interface": "in place of Ni", "inside Si": "as an interstitial", "inside NiSi₂": "in place of Ni"}, "segregation_energy_eV": {"from the interior of Si": -3.08, "from the interior of NiSi₂": 0.17}, "electron_barrier_shift_eV": 0.02}, "sites": [{"relaxed_in": "r2SCAN", "place": "the interior of Si", "sort": "as an interstitial", "height_over_the_boundary_A": -16.1, "neighbours": "6 Si at 2.32 to 2.33 Å", "moment_muB": {"r2SCAN": 1.0}, "counts_as_the_interface": false, "energy_eV": {"r2SCAN": 3.08}}, {"relaxed_in": "r2SCAN", "place": "the first atomic layer of NiSi₂", "sort": "in place of Ni", "height_over_the_boundary_A": 0.6, "neighbours": "7 Si at 2.25 to 2.34 Å", "replaces_atom": 101, "counts_as_the_interface": true, "energy_eV": {"r2SCAN": 0.49}, "electron_barrier_shift_eV": {"r2SCAN": 0.06}}, {"relaxed_in": "r2SCAN", "place": "the third atomic layer of NiSi₂", "sort": "in place of Ni", "height_over_the_boundary_A": 3.2, "neighbours": "8 Si at 2.27 to 2.38 Å", "replaces_atom": 104, "counts_as_the_interface": true, "energy_eV": {"r2SCAN": 0.04, "HSE06": 0.05}, "electron_barrier_shift_eV": {"r2SCAN": 0.01, "HSE06": -0.01}}, {"relaxed_in": "r2SCAN", "place": "the third atomic layer of NiSi₂", "sort": "in place of Ni", "height_over_the_boundary_A": 3.2, "neighbours": "8 Si at 2.28 to 2.36 Å", "replaces_atom": 111, "counts_as_the_interface": true, "energy_eV": {"r2SCAN": 0.0, "HSE06": 0.0}, "electron_barrier_shift_eV": {"r2SCAN": 0.02, "HSE06": 0.0}}, {"relaxed_in": "r2SCAN", "place": "the interior of NiSi₂", "sort": "in place of Ni", "height_over_the_boundary_A": 8.4, "neighbours": "8 Si at 2.30 to 2.31 Å", "replaces_atom": 131, "counts_as_the_interface": false, "energy_eV": {"r2SCAN": -0.17, "HSE06": -0.17}}], "change_in_an_electrons_potential_energy": {"about": "In r²SCAN, with the dopant on that lowest site: the median over the other atoms in slices of 4 Å, against the deep atoms of Si.", "height_over_the_boundary_A": [-30, -26, -22, -18, -14, -10, -6, -2, 2, 6, 10, 14, 16], "eV": [0.0, 0.0, 0.0, 0.0, 0.0, 0.0, 0.0, 0.0, 0.05, 0.02, -0.01, -0.03, -0.02]}, "structures": {"about": "Cartesian positions in Å, both relaxed in r²SCAN. The doped one has the lowest site at the interface, and began from PET-MAD's relaxed structure. Atoms count from 1.", "cell": [[7.6993, 0.0, 0.0], [0.0, 7.6993, 0.0], [0.0, 0.0, 61.0305]], "boundary_z": 38.14, "held_atoms": [1, 2, 9, 10, 17, 18, 25, 26, 33, 34, 35, 36, 37, 38, 39, 40, 138, 139, 140, 150, 151, 152, 162, 163, 164, 174, 175, 176], "clean": ["Si 1.605 5.766 7.875", "Si 1.954 7.692 9.158", "Si 3.874 3.843 10.519", "Si 3.837 5.768 11.878", "Si 5.762 1.918 13.238", "Si 5.764 3.843 14.598", "Si 7.689 7.693 15.960", "Si 7.689 1.918 17.321", "Si 1.605 1.918 7.873", "Si 1.954 3.842 9.160", "Si 3.874 7.692 10.517", "Si 3.837 1.917 11.878", "Si 5.762 5.768 13.238", "Si 5.764 7.693 14.599", "Si 7.689 3.843 15.959", "Si 7.689 5.768 17.320", "Si 5.455 5.767 7.873", "Si 5.803 7.692 9.158", "Si 0.024 3.843 10.519", "Si 7.687 5.768 11.878", "Si 1.912 1.918 13.238", "Si 1.915 3.843 14.598", "Si 3.840 7.693 15.960", "Si 3.839 1.918 17.321", "Si 5.455 1.919 7.874", "Si 5.803 3.843 9.160", "Si 0.025 7.692 10.517", "Si 7.687 1.918 11.877", "Si 1.912 5.768 13.238", "Si 1.915 7.693 14.599", "Si 3.840 3.843 15.959", "Si 3.839 5.768 17.320", "H 0.132 5.765 7.675", "H 2.170 5.764 6.501", "H 2.172 1.920 6.500", "H 0.132 1.916 7.671", "H 3.982 5.768 7.669", "H 6.023 5.765 6.500", "H 3.982 1.919 7.673", "H 6.021 1.920 6.501", "Si 1.915 5.768 18.681", "Si 1.914 7.693 20.042", "Si 3.839 3.845 21.403", "Si 3.839 5.769 22.766", "Si 5.764 1.919 24.123", "Si 5.764 3.841 25.486", "Si 7.689 -0.001 26.847", "Si 7.689 1.920 28.216", "Si 1.914 5.770 29.558", "Si 1.915 7.683 30.930", "Si 3.839 3.857 32.290", "Si 1.915 1.919 18.682", "Si 1.914 3.844 20.042", "Si 3.839 7.692 21.403", "Si 3.839 1.919 22.762", "Si 5.764 5.769 24.128", "Si 5.764 7.696 25.486", "Si 7.689 3.841 26.847", "Si 7.689 5.769 28.200", "Si 1.914 1.920 29.580", "Si 1.915 3.857 30.930", "Si 3.839 7.684 32.290", "Si 5.764 5.768 18.681", "Si 5.764 7.692 20.042", "Si 7.689 3.845 21.403", "Si 7.689 5.769 22.766", "Si 1.914 1.919 24.123", "Si 1.914 3.841 25.486", "Si 3.839 -0.001 26.847", "Si 3.839 1.920 28.216", "Si 5.764 5.770 29.558", "Si 5.764 7.683 30.930", "Si 7.689 3.857 32.290", "Si 5.764 1.919 18.682", "Si 5.764 3.844 20.042", "Si 7.689 7.692 21.403", "Si 7.689 1.919 22.762", "Si 1.914 5.769 24.128", "Si 1.914 7.696 25.486", "Si 3.839 3.841 26.847", "Si 3.839 5.769 28.200", "Si 5.764 1.920 29.580", "Si 5.764 3.857 30.930", "Si 7.689 7.684 32.290", "Si 3.840 5.770 33.678", "Si 5.764 1.921 34.971", "Si 5.764 3.827 36.367", "Si 7.689 0.737 37.565", "Si 3.839 1.921 33.624", "Si 5.764 5.771 35.049", "Si 5.764 0.015 36.367", "Si 7.689 3.105 37.565", "Si 7.689 5.770 33.678", "Si 1.915 1.921 34.971", "Si 1.915 3.827 36.367", "Si 3.840 0.737 37.565", "Si 7.689 1.921 33.624", "Si 1.915 5.771 35.049", "Si 1.915 0.015 36.367", "Si 3.840 3.104 37.565", "Ni 1.915 0.035 38.733", "Si 3.840 7.684 39.985", "Si 1.915 1.921 40.026", "Ni 7.689 5.771 41.336", "Si 1.915 5.771 42.599", "Si 7.689 7.688 42.652", "Ni 5.764 3.857 43.964", "Ni 1.915 3.807 38.733", "Si 3.840 3.857 39.985", "Si 1.915 5.770 39.889", "Ni 7.689 1.921 41.373", "Si 1.915 1.921 42.646", "Si 7.689 3.854 42.652", "Ni 5.764 7.684 43.964", "Ni 5.764 0.035 38.733", "Si 7.689 7.684 39.985", "Si 5.764 1.921 40.026", "Ni 3.840 5.771 41.336", "Si 5.764 5.771 42.599", "Si 3.840 7.688 42.652", "Ni 1.915 3.857 43.964", "Ni 5.764 3.807 38.733", "Si 7.689 3.857 39.985", "Si 5.765 5.770 39.889", "Ni 3.840 1.921 41.373", "Si 5.764 1.921 42.646", "Si 3.840 3.854 42.652", "Ni 1.915 7.684 43.964", "Si 7.689 3.852 45.272", "Si 5.765 5.771 45.273", "Ni 3.840 1.921 46.573", "Si 5.765 1.921 47.893", "Si 3.840 3.845 47.899", "Ni 1.915 -0.001 49.179", "Si 3.840 7.697 50.515", "Si 1.915 1.921 50.517", "Ni 7.690 5.771 51.781", "Si 1.915 5.771 53.204", "Si 7.689 7.696 53.204", "Ni 5.765 3.846 54.531", "Si 7.689 7.689 45.272", "Si 5.764 1.921 45.265", "Ni 3.840 5.771 46.588", "Si 5.765 5.771 47.899", "Si 3.840 7.696 47.899", "Ni 1.915 3.843 49.179", "Si 3.840 3.844 50.515", "Si 1.915 5.771 50.514", "Ni 7.690 1.921 51.784", "Si 1.915 1.921 53.204", "Si 7.689 3.846 53.204", "Ni 5.765 7.695 54.531", "Si 3.840 3.852 45.272", "Si 1.915 5.771 45.273", "Ni 7.689 1.921 46.573", "Si 1.915 1.921 47.893", "Si 7.689 3.845 47.899", "Ni 5.765 -0.001 49.179", "Si 7.689 7.697 50.515", "Si 5.765 1.921 50.517", "Ni 3.840 5.771 51.781", "Si 5.765 5.771 53.204", "Si 3.840 7.696 53.204", "Ni 1.915 3.846 54.531", "Si 3.840 7.689 45.272", "Si 1.915 1.921 45.265", "Ni 7.689 5.771 46.588", "Si 1.915 5.771 47.899", "Si 7.689 7.696 47.899", "Ni 5.765 3.843 49.179", "Si 7.689 3.844 50.515", "Si 5.765 5.771 50.514", "Ni 3.840 1.921 51.784", "Si 5.765 1.921 53.204", "Si 3.840 3.846 53.204", "Ni 1.915 7.695 54.531"], "doped": ["Si 1.605 5.766 7.850", "Si 1.954 7.692 9.133", "Si 3.874 3.842 10.495", "Si 3.836 5.768 11.854", "Si 5.762 1.917 13.215", "Si 5.763 3.842 14.577", "Si 7.688 7.692 15.939", "Si 7.687 1.918 17.301", "Si 1.605 1.918 7.848", "Si 1.954 3.842 9.135", "Si 3.874 7.692 10.493", "Si 3.837 1.917 11.854", "Si 5.761 5.767 13.215", "Si 5.763 7.692 14.577", "Si 7.688 3.842 15.938", "Si 7.688 5.767 17.300", "Si 5.455 5.767 7.848", "Si 5.803 7.692 9.133", "Si 0.024 3.843 10.494", "Si 7.686 5.768 11.854", "Si 1.912 1.917 13.215", "Si 1.914 3.842 14.577", "Si 3.838 7.692 15.939", "Si 3.838 1.918 17.301", "Si 5.455 1.919 7.849", "Si 5.803 3.843 9.135", "Si 0.024 7.692 10.493", "Si 7.686 1.917 11.854", "Si 1.912 5.767 13.216", "Si 1.914 7.692 14.577", "Si 3.838 3.842 15.938", "Si 3.838 5.767 17.300", "H 0.132 5.765 7.650", "H 2.170 5.764 6.476", "H 2.172 1.920 6.475", "H 0.132 1.916 7.646", "H 3.982 5.768 7.644", "H 6.023 5.765 6.475", "H 3.982 1.919 7.648", "H 6.021 1.920 6.476", "Si 1.913 5.767 18.661", "Si 1.913 7.692 20.024", "Si 3.838 3.844 21.386", "Si 3.838 5.768 22.749", "Si 5.763 1.918 24.107", "Si 5.762 3.840 25.471", "Si 7.687 -0.002 26.832", "Si 7.687 1.919 28.202", "Si 1.913 5.770 29.544", "Si 1.913 7.682 30.917", "Si 3.838 3.857 32.278", "Si 1.913 1.918 18.663", "Si 1.913 3.843 20.024", "Si 3.838 7.691 21.386", "Si 3.838 1.918 22.746", "Si 5.763 5.768 24.112", "Si 5.762 7.696 25.471", "Si 7.687 3.840 26.832", "Si 7.687 5.769 28.186", "Si 1.913 1.920 29.567", "Si 1.913 3.857 30.917", "Si 3.838 7.684 32.278", "Si 5.763 5.767 18.661", "Si 5.763 7.692 20.024", "Si 7.687 3.844 21.386", "Si 7.687 5.768 22.749", "Si 1.913 1.918 24.107", "Si 1.913 3.840 25.471", "Si 3.838 -0.002 26.833", "Si 3.838 1.919 28.202", "Si 5.762 5.770 29.544", "Si 5.763 7.683 30.917", "Si 7.687 3.857 32.278", "Si 5.763 1.918 18.663", "Si 5.763 3.843 20.024", "Si 7.687 7.691 21.386", "Si 7.687 1.918 22.746", "Si 1.913 5.768 24.112", "Si 1.913 7.696 25.471", "Si 3.838 3.840 26.833", "Si 3.838 5.769 28.186", "Si 5.762 1.920 29.567", "Si 5.763 3.857 30.917", "Si 7.687 7.684 32.278", "Si 3.838 5.771 33.667", "Si 5.763 1.921 34.960", "Si 5.765 3.827 36.359", "Si 7.689 0.735 37.569", "Si 3.838 1.921 33.612", "Si 5.763 5.771 35.041", "Si 5.765 0.016 36.359", "Si 7.689 3.107 37.569", "Si 7.688 5.771 33.667", "Si 1.913 1.921 34.960", "Si 1.913 3.827 36.359", "Si 3.839 0.736 37.561", "Si 7.687 1.921 33.612", "Si 1.913 5.771 35.041", "Si 1.913 0.016 36.359", "Si 3.839 3.106 37.561", "Ni 1.917 0.035 38.726", "Si 3.839 7.694 39.984", "Si 1.886 1.921 40.048", "Ni 7.688 5.771 41.331", "Si 1.907 5.771 42.594", "Si 7.689 7.707 42.648", "Ni 5.757 3.866 43.969", "Ni 1.917 3.807 38.727", "Si 3.839 3.848 39.984", "Si 1.906 5.771 39.894", "Co 7.689 1.921 41.394", "Si 1.896 1.921 42.646", "Si 7.689 3.834 42.648", "Ni 5.758 7.676 43.969", "Ni 5.760 0.035 38.726", "Si 7.689 7.715 39.999", "Si 5.792 1.921 40.048", "Ni 3.839 5.771 41.336", "Si 5.771 5.771 42.594", "Si 3.839 7.695 42.654", "Ni 1.921 3.866 43.969", "Ni 5.760 3.807 38.726", "Si 7.688 3.826 39.999", "Si 5.772 5.770 39.893", "Ni 3.839 1.921 41.379", "Si 5.783 1.921 42.646", "Si 3.839 3.847 42.654", "Ni 1.921 7.676 43.969", "Si 7.689 3.857 45.265", "Si 5.759 5.771 45.281", "Ni 3.839 1.921 46.569", "Si 5.766 1.921 47.885", "Si 3.840 3.842 47.901", "Ni 1.913 0.002 49.182", "Si 3.840 7.698 50.513", "Si 1.914 1.921 50.518", "Ni 7.690 5.771 51.778", "Si 1.915 5.771 53.204", "Si 7.689 7.696 53.204", "Ni 5.765 3.846 54.531", "Si 7.689 7.685 45.265", "Si 5.762 1.921 45.257", "Ni 3.839 5.771 46.605", "Si 5.767 5.771 47.902", "Si 3.840 7.699 47.901", "Ni 1.913 3.840 49.182", "Si 3.840 3.843 50.513", "Si 1.914 5.771 50.512", "Ni 7.690 1.921 51.785", "Si 1.915 1.921 53.204", "Si 7.689 3.846 53.204", "Ni 5.765 7.695 54.531", "Si 3.839 3.860 45.279", "Si 1.920 5.771 45.281", "Ni 7.689 1.921 46.563", "Si 1.913 1.921 47.886", "Si 7.689 3.843 47.895", "Ni 5.767 0.002 49.182", "Si 7.689 7.699 50.515", "Si 5.766 1.921 50.518", "Ni 3.840 5.771 51.777", "Si 5.765 5.771 53.204", "Si 3.840 7.696 53.204", "Ni 1.915 3.846 54.531", "Si 3.839 7.682 45.279", "Si 1.916 1.921 45.257", "Ni 7.689 5.771 46.588", "Si 1.912 5.771 47.902", "Si 7.689 7.698 47.895", "Ni 5.767 3.840 49.182", "Si 7.689 3.843 50.515", "Si 5.766 5.771 50.512", "Ni 3.840 1.921 51.783", "Si 5.765 1.921 53.204", "Si 3.840 3.846 53.204", "Ni 1.915 7.695 54.531"]}, "notes_on_the_results": {"warnings": ["In r²SCAN Co lies lower inside NiSi₂ than on any site that was found at the interface."]}, "run_times": ["r²SCAN relaxation in our DFT code, 8 runs (176 to 352 atoms): 235 to 543 s each on 16 vCPUs (AMD EPYC).", "search of the dopant's sites with the learned potential PET-MAD (176 atoms): 649 s on 16 vCPUs (AMD EPYC).", "run in our DFT code that needed a larger machine, 3 runs (176 to 177 atoms): 598 to 725 s each on 16 vCPUs (AMD EPYC).", "r²SCAN relaxation in our DFT code, 3 runs (176 to 177 atoms): 337 to 472 s each on 32 vCPUs (AMD EPYC).", "r²SCAN single point in our DFT code, 16 runs (2 to 352 atoms): 3 to 605 s each on 16 vCPUs (AMD EPYC).", "run in our DFT code that needed a larger machine (177 atoms): 804 s on 32 vCPUs (AMD EPYC).", "r²SCAN single point in our DFT code (177 atoms): 644 s on 60 vCPUs (Intel Xeon).", "HSE06 single point in our DFT code, 4 runs (176 atoms): 561 to 759 s each on 60 vCPUs (Intel Xeon).", "HSE06 single point in our DFT code, 4 runs (176 atoms): 366 to 420 s each on 32 vCPUs (AMD EPYC).", "r²SCAN single point in our DFT code, 2 runs (352 atoms): 415 to 456 s each on 32 vCPUs (AMD EPYC).", "r²SCAN band edges of a bulk crystal in our DFT code, 2 runs (2 atoms): 5 s each on 16 vCPUs (AMD EPYC).", "HSE06 band edges of a bulk crystal in our DFT code (2 atoms): 7 s on 16 vCPUs (AMD EPYC)."]}